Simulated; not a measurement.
{"material": "amorphous SiO₂/largely crystalline HfO₂ with an oxide layer of 50% Sm and 50% Sr", "family": "dipole layers between amorphous silica and largely crystalline hafnia", "design": {"dopant": "Sm", "codopant": "Sr", "share": 50}, "added_cations_1e14_per_cm2": {"Sm": 3.63, "Sr": 3.63}, "method": "Learned potentials made this structure. NEP89 quenched the two films, and PET-MAD relaxed them, and then, with every mass set to 25 u, melted the middle of the stack at 5000 K, held it at 3200 K for 4.5 ps, cooled it to 1400 K in 9 ps and then to 100 K, and relaxed it. r²SCAN in our DFT code at 500 eV (PAW, Γ point, dipole correction) then relaxed it for up to 12 steps, towards 0.12 eV/Å. Atoms tagged 0 stayed where the potentials put them, and those tagged 2 moved as one body. The undoped stacks' and crystalline oxides' values were calculated beforehand in our DFT code, with the same PAW files. A threshold shift is the vacuum step of a blank, which is the same stack with a layer of HfO₂, less this stack's. The learned potential is poor for open 4f shells, so it melted Y in place of Sm, and only the DFT relaxation tells the two apart. There Sm is trivalent, with its 4f electrons held in the core, so their levels are left out of the gap.", "check_against_measurements": "This method missed its check: for six elements, differences between mean shifts were 0.32 V off, where 0.25 was allowed and predicting no change gives 0.44. That supports a large change's direction, and not its size. The other quantities are unchecked. No measured shift was compared for Sm. Measured with Sr alone, in other stacks: the most negative of five caps of unknown dose (Kirsch et al., Applied Physics Letters, 2008), whose shifts were 0.25 to 0.6 V in size (Sivasubramani et al., VLSI Symposium 2007).", "limits": "There is no silicon channel, gate metal or fixed charge, and the layer was put at the interface by hand. The potentials have no explicit long-range electrostatics. PET-MAD's energies favour large dipoles more than r²SCAN's do, so it probably exaggerates differences between layers. The slab's free faces can set its gap. The melt's height is fixed by an assumed volume for each oxide, which the added thickness mostly repeats.", "note": "This is one small glass. Its step scatters from glass to glass by 0.6 to 1.2 V, depending on the layer, so only the mean of many is a prediction. A state's shares are as our DFT code divides it among the atoms, and another division would give other shares.", "caution": "Some of these results are doubtful; see the notes after them.", "zero_of_the_shifts": "The blank only adds HfO₂ to HfO₂, which should shift nothing, yet its vacuum step lies 0.26 ± 0.05 V from that of the stack with no layer, for an unknown cause. So the zero of these shifts is unsure by about that much, and those from the blank were mostly more negative than the measured ones.", "threshold_shift_of_all_cells_V": {"mean": -0.923, "standard_error": 0.067, "cells": 128, "mean_from_the_stack_with_no_layer": -0.659}, "r2SCAN": {"vacuum_step_hafnia_less_silica_eV": -0.138, "slab_gap_eV": 3.543, "highest_filled_state_shares": {"O": 0.94, "Si": 0.0, "Hf": 0.0, "Sm": 0.02, "Sr": 0.03}, "lowest_empty_state_shares": {"O": 0.7, "Si": 0.14, "Hf": 0.01, "Sm": 0.04, "Sr": 0.1}, "threshold_shift_V": -1.432, "largest_force_left_eV_per_angstrom": 0.089, "dopants": {"Sm": {"effective_coordination_number": 4.91, "oxygen_bond_angstrom": 2.298, "share_of_its_oxygens_on_Si": 0.71, "share_of_its_oxygens_on_Hf": 0.29}, "Sr": {"effective_coordination_number": 4.98, "oxygen_bond_angstrom": 2.49, "share_of_its_oxygens_on_Si": 0.59, "share_of_its_oxygens_on_Hf": 0.47}}, "Si_O_Si_bridges": 40, "oxygens_on_one_Si": 16, "O_O_bonds": 0}, "structure_from_the_learned_potentials": {"cell_angstrom": [10.5, 10.5, 29.0], "elements": "O Si Si O O Si Si O O Si O O O O O O Si Si O O O O O Si O O O O O Si O O Si Si Si O O O O O Si O Si O O Si O Si O O O O O O Si Si Si O Si O Si O O O O O Si Si Si O O O O O O O Hf O O Hf Hf O Hf O Hf O O Hf O O O Hf O O Hf O Hf O O Hf O O O O Hf O O O Hf Hf O O O Hf O Hf O Hf O O O Hf O Hf O Hf O O O Hf O O Hf O O Hf O Hf O O O Hf O O O Sm O Sr O Sr Sm O Sr O O O O Sr O O Sm Sm", "tags": "011101101001001000001100111100000101100011010011010001100011010011011000122121121211212112122221111211222212211222212111211221121211122122112122111111111111111111", "positions_angstrom": [[3.617, 1.126, 7.31], [10.463, 1.732, 11.537], [8.373, 10.192, 11.729], [8.02, 0.59, 10.337], [2.63, 7.328, 5.484], [6.671, 5.676, 12.053], [2.923, 1.43, 11.284], [6.095, 4.151, 5.721], [0.092, 5.813, 11.623], [1.507, 3.139, 6.107], [9.418, 0.23, 5.938], [2.156, 8.397, 9.99], [2.141, 4.634, 5.868], [0.182, 6.115, 5.93], [6.024, 2.936, 10.144], [10.441, 2.784, 5.774], [6.279, 2.517, 5.911], [1.749, 6.162, 6.26], [7.219, 9.412, 6.789], [8.988, 1.961, 7.861], [3.506, 10.418, 11.566], [6.18, 1.786, 12.637], [2.459, 2.173, 5.21], [8.832, 9.543, 6.89], [5.683, 4.417, 12.331], [4.5, 8.168, 11.124], [3.447, 7.743, 18.256], [3.848, 10.006, 16.875], [9.32, 8.074, 6.494], [2.61, 7.685, 8.579], [4.846, 8.746, 6.251], [6.202, 2.205, 7.51], [6.778, 5.261, 6.711], [10.466, 7.444, 16.477], [9.443, 6.507, 6.866], [10.406, 1.428, 9.952], [7.429, 10.015, 13.059], [1.699, 2.822, 7.702], [9.465, 6.393, 8.497], [7.808, 2.2, 5.459], [4.062, 0.856, 15.924], [6.289, 6.42, 10.585], [3.26, 8.761, 6.027], [9.925, 3.185, 11.897], [5.09, 1.649, 5.194], [9.194, 1.832, 6.236], [2.739, 1.528, 9.708], [2.994, 8.814, 11.348], [9.324, 9.931, 8.389], [8.167, 5.076, 11.638], [3.969, 6.852, 8.893], [2.619, 8.9, 7.505], [6.53, 4.688, 8.211], [2.235, 8.442, 12.672], [5.528, 2.888, 11.711], [3.077, 2.262, 8.338], [6.088, 8.315, 7.157], [6.265, 6.781, 6.666], [9.648, 4.714, 12.36], [1.503, 1.564, 12.051], [3.602, 1.123, 5.68], [3.904, 2.594, 11.764], [8.343, 5.433, 6.367], [1.749, 6.509, 7.867], [8.842, 8.745, 11.263], [0.812, 8.088, 17.786], [5.746, 3.326, 8.588], [9.116, 0.882, 9.117], [5.194, 7.405, 9.858], [5.972, 8.356, 8.79], [3.092, 10.142, 5.177], [4.138, 3.494, 8.438], [1.14, 4.19, 18.004], [0.182, 7.947, 21.799], [0.23, 9.698, 23.754], [1.27, 9.597, 20.117], [1.596, 9.697, 22.279], [6.87, 6.679, 13.243], [6.331, 4.313, 18.06], [6.845, 2.69, 22.298], [10.456, 7.882, 19.77], [5.434, 0.945, 21.809], [7.817, 2.692, 18.311], [6.784, 9.954, 20.154], [9.437, 4.441, 23.39], [9.051, 1.053, 18.051], [8.289, 9.694, 23.82], [10.344, 4.483, 19.621], [9.183, 6.377, 19.622], [7.956, 4.44, 22.011], [9.78, 4.964, 13.917], [6.845, 6.191, 22.297], [3.032, 9.695, 23.814], [8.291, 6.194, 23.819], [1.596, 2.696, 22.277], [9.329, 9.499, 19.41], [5.25, 4.33, 19.742], [6.615, 2.731, 20.131], [6.459, 1.007, 18.061], [6.848, 9.692, 22.293], [3.883, 10.18, 19.699], [6.542, 8.111, 18.04], [5.475, 2.69, 23.77], [5.43, 4.44, 21.811], [1.595, 6.197, 22.279], [2.711, 7.947, 21.995], [9.34, 2.711, 19.848], [7.96, 7.942, 22.006], [9.435, 7.943, 23.389], [4.959, 7.756, 16.69], [8.901, 4.482, 18.102], [5.431, 7.936, 21.811], [8.29, 2.69, 23.823], [9.437, 0.944, 23.388], [5.476, 6.188, 23.77], [2.587, 9.589, 18.49], [0.18, 4.445, 21.798], [5.401, 0.872, 19.784], [8.946, 7.092, 16.887], [3.267, 0.522, 14.54], [0.232, 2.696, 23.755], [2.56, 2.756, 18.488], [4.104, 2.524, 19.713], [4.178, 4.444, 23.392], [5.475, 9.692, 23.761], [2.37, 6.088, 17.769], [1.308, 6.203, 19.902], [2.714, 0.944, 21.993], [3.67, 6.219, 16.206], [4.178, 7.943, 23.392], [3.595, 4.716, 18.588], [6.507, 5.944, 20.023], [10.428, 0.941, 19.587], [2.71, 4.449, 21.996], [0.231, 6.194, 23.756], [7.677, 9.844, 18.229], [0.184, 0.95, 21.798], [4.18, 0.943, 23.39], [5.57, 1.079, 15.32], [1.502, 0.931, 18.218], [7.962, 0.943, 22.003], [7.504, 6.126, 18.228], [3.033, 2.695, 23.806], [3.033, 6.197, 23.811], [7.704, 2.892, 16.26], [7.625, 7.843, 14.992], [7.973, 9.694, 16.199], [1.269, 6.568, 13.771], [10.013, 1.578, 14.977], [0.952, 10.417, 14.219], [9.079, 6.861, 10.427], [0.896, 6.112, 16.239], [10.053, 3.75, 15.951], [5.513, 8.64, 14.998], [1.323, 2.707, 20.142], [6.456, 6.341, 16.306], [10.443, 8.248, 15.076], [5.495, 4.051, 15.824], [9.682, 0.541, 12.324], [3.594, 2.215, 16.732], [5.21, 10.374, 13.482], [7.996, 1.068, 15.114]]}, "structure_after_r2SCAN": {"cell_angstrom": [10.5, 10.5, 29.0], "elements": "O Si Si O O Si Si O O Si O O O O O O Si Si O O O O O Si O O O O O Si O O Si Si Si O O O O O Si O Si O O Si O Si O O O O O O Si Si Si O Si O Si O O O O O Si Si Si O O O O O O O Hf O O Hf Hf O Hf O Hf O O Hf O O O Hf O O Hf O Hf O O Hf O O O O Hf O O O Hf Hf O O O Hf O Hf O Hf O O O Hf O Hf O Hf O O O Hf O O Hf O O Hf O Hf O O O Hf O O O Sm O Sr O Sr Sm O Sr O O O O Sr O O Sm Sm", "tags": "011101101001001000001100111100000101100011010011010001100011010011011000122121121211212112122221111211222212211222212111211221121211122122112122111111111111111111", "positions_angstrom": [[3.617, 1.126, 7.31], [10.488, 1.85, 11.492], [8.421, 10.315, 11.666], [7.973, 0.631, 10.26], [2.63, 7.328, 5.484], [6.682, 5.667, 11.946], [2.947, 1.415, 11.307], [6.095, 4.151, 5.721], [0.005, 6.022, 11.525], [1.507, 3.139, 6.107], [9.418, 0.23, 5.938], [2.148, 8.379, 9.981], [2.141, 4.634, 5.868], [0.182, 6.115, 5.93], [6.036, 2.936, 10.133], [10.441, 2.784, 5.774], [6.279, 2.517, 5.911], [1.749, 6.162, 6.26], [7.219, 9.412, 6.789], [8.988, 1.961, 7.861], [3.491, 10.388, 11.436], [6.531, 1.975, 12.643], [2.459, 2.173, 5.21], [8.832, 9.543, 6.89], [5.627, 4.472, 12.27], [4.5, 8.146, 11.11], [3.358, 7.958, 17.988], [3.655, 10.323, 16.658], [9.32, 8.074, 6.494], [2.61, 7.685, 8.579], [4.846, 8.746, 6.251], [6.202, 2.205, 7.51], [6.778, 5.261, 6.711], [10.371, 7.653, 16.303], [9.443, 6.507, 6.866], [10.418, 1.383, 9.945], [7.382, 9.946, 12.852], [1.699, 2.822, 7.702], [9.465, 6.393, 8.497], [7.808, 2.2, 5.459], [3.885, 1.145, 15.697], [6.284, 6.388, 10.476], [3.26, 8.761, 6.027], [10.146, 3.386, 11.669], [5.09, 1.649, 5.194], [9.194, 1.832, 6.236], [2.753, 1.639, 9.75], [2.992, 8.796, 11.325], [9.324, 9.931, 8.389], [8.134, 5.007, 11.523], [3.969, 6.852, 8.893], [2.619, 8.9, 7.505], [6.53, 4.688, 8.211], [2.278, 8.491, 12.68], [5.654, 2.907, 11.722], [3.077, 2.262, 8.338], [6.088, 8.315, 7.157], [6.265, 6.781, 6.666], [9.654, 4.827, 12.213], [1.508, 1.564, 12.03], [3.602, 1.123, 5.68], [4.086, 2.386, 11.889], [8.343, 5.433, 6.367], [1.749, 6.509, 7.867], [9.249, 9.03, 11.236], [0.721, 8.35, 17.554], [5.746, 3.326, 8.588], [9.121, 0.886, 9.104], [5.181, 7.4, 9.841], [5.972, 8.356, 8.79], [3.092, 10.142, 5.177], [4.138, 3.494, 8.438], [1.04, 4.412, 17.81], [0.066, 8.171, 21.558], [0.115, 9.923, 23.513], [1.153, 9.823, 19.882], [1.481, 9.921, 22.038], [6.944, 6.779, 13.007], [6.232, 4.505, 17.846], [6.73, 2.914, 22.057], [10.326, 8.11, 19.542], [5.318, 1.169, 21.568], [7.719, 2.907, 18.095], [6.694, 10.177, 19.891], [9.321, 4.665, 23.149], [8.962, 1.283, 17.814], [8.173, 9.918, 23.578], [10.232, 4.706, 19.412], [9.07, 6.587, 19.452], [7.841, 4.664, 21.77], [9.745, 5.041, 13.772], [6.729, 6.415, 22.056], [2.916, 9.919, 23.573], [8.175, 6.418, 23.578], [1.48, 2.92, 22.036], [9.216, 9.714, 19.14], [5.148, 4.524, 19.517], [6.514, 2.942, 19.905], [6.349, 1.25, 17.817], [6.733, 9.916, 22.052], [3.795, 10.361, 19.49], [6.455, 8.342, 17.75], [5.359, 2.914, 23.529], [5.314, 4.664, 21.57], [1.479, 6.421, 22.038], [2.596, 8.171, 21.754], [9.234, 2.932, 19.613], [7.844, 8.166, 21.765], [9.32, 8.167, 23.148], [4.868, 7.869, 16.468], [8.796, 4.718, 17.898], [5.315, 8.16, 21.57], [8.174, 2.914, 23.582], [9.322, 1.168, 23.147], [5.36, 6.413, 23.529], [2.496, 9.805, 18.271], [0.064, 4.67, 21.557], [5.299, 1.075, 19.547], [8.86, 7.348, 16.762], [3.131, 0.753, 14.306], [0.117, 2.92, 23.514], [2.444, 2.976, 18.271], [4.009, 2.722, 19.442], [4.063, 4.668, 23.151], [5.359, 9.917, 23.519], [2.266, 6.292, 17.583], [1.203, 6.446, 19.642], [2.598, 1.169, 21.752], [3.542, 6.358, 15.977], [4.063, 8.167, 23.151], [3.492, 4.935, 18.397], [6.377, 6.172, 19.782], [10.329, 1.15, 19.35], [2.594, 4.673, 21.754], [0.116, 6.418, 23.515], [7.576, 10.093, 17.954], [0.069, 1.174, 21.556], [4.064, 1.167, 23.149], [5.402, 1.367, 15.133], [1.401, 1.151, 17.998], [7.846, 1.167, 21.762], [7.401, 6.326, 18.036], [2.917, 2.92, 23.565], [2.917, 6.421, 23.57], [7.645, 3.152, 16.03], [7.63, 8.064, 14.797], [7.868, 10.004, 15.921], [1.241, 6.643, 13.682], [10.072, 1.821, 14.858], [0.872, 10.55, 14.2], [8.922, 7.08, 10.396], [0.772, 6.31, 16.081], [10.024, 3.937, 15.838], [5.382, 8.78, 14.796], [1.212, 2.923, 19.913], [6.352, 6.488, 16.108], [10.299, 8.384, 14.864], [5.397, 4.198, 15.636], [9.505, 0.882, 12.362], [3.403, 2.52, 16.455], [5.142, 10.486, 13.354], [7.97, 1.404, 14.721]]}, "notes_on_the_results": {"known_limit": "Where our DFT code holds a lanthanide's 4f shell in the core, it uses pslibrary's PAW files with an added f projector. That projector was set by agreement with VASP, so a repeat in VASP isn't wholly independent. "}, "run_times": ["melt and quench of 2 cells with the learned potential PET-MAD, 64 runs (162 atoms): 2,085 to 5,682 s each on 4 vCPUs (AMD EPYC, Intel Xeon).", "r²SCAN relaxation in our DFT code, 128 runs (162 atoms): 158 to 825 s each on 16 vCPUs (AMD EPYC, Intel Xeon).", "HSE06 single point in our DFT code, 4 runs (162 atoms): 717 to 1,024 s each on 16 vCPUs (Intel Xeon)."]}